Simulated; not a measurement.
{"formula": "Nb2O5", "space_group": "C2/m", "property": "band gap's change with temperature", "method": {"name": "the non-adiabatic theory of Allen, Heine and Cardona, with r²SCAN's electrons and harmonic phonons from displaced atoms in a supercell, and a learned potential's thermal expansion", "program": "VASP 6.6.1, with our DFT code for the Born charges, the electronic permittivity and the expansion's effect on the gap; UPET 0.3.1 for the learned potentials; phonopy 4.13.0 to test the phonons; and our own scripts for the force constants, the longest polar waves, Fröhlich's estimate and the expansion", "known_error": "In our tests on tetrahedral group IV, III–V and II–VI semiconductors, 12 slopes near 300 K were typically 12% off measurement, mostly too gentle, and 15 zero-point shifts 40% off (most against the values in Miglio et al., arXiv:2011.12765), mostly too large in size, but other crystals may err far more: in LiH the method missed nearly all of the gap's measured fall from 0 to 300 K."}, "notes": ["The thermal expansion is by the quasi-harmonic approximation to first order, in the learned potential PET-OMAD, on a structure that the potential relaxed and DFT didn't. Its strains are put on the cell that is given, and DFT gives their effect on the gap.", "Such potentials' expansions are typically 10 to 20% off measurement, and sometimes far more, and they often err on which axis expands more.", "The phonons were calculated in one supercell, of 168 atoms and with one wave vector for its electrons, and interpolated to a mesh of 20×20×20, with a correction for longer polar waves.", "A broadening of the levels by 20 meV leaves the polar phonons' part of the slope unsure by about 20%, and usually too steep.", "Each shift, and each change of the cell, is from the static crystal, whose atoms are at rest. A band edge's shift is positive upward in energy. The edges' wave vectors are the ground state's, and a real or warm crystal may order its valleys otherwise. Excitons, spin–orbit coupling and the phonons' anharmonicity are left out.", "Fröhlich's binding, αħω, is what the field of the polar phonons alone would give a carrier at its band edge, and is only for comparison. Its mass is the square of the mean of √m over directions and over the edge's bands, a polar phonon's energy from the edge.", "A band edge's k is in the reciprocal vectors of the cell that is given.", "The remaining notes are on the crystal's structure and ground state.", "The gap in r²SCAN is typically 20 to 30% too narrow, by our tests."], "caution": "Some of these results are doubtful; see the notes after them.", "values": {"slope_at_300_K_meV_per_K": null, "zero_point_shift_meV": null, "shift_at_300_K_meV": null}, "structure": {"cell": {"a": 12.895, "b": 3.824, "c": 3.983, "beta": 90.7}, "sites": [["Nb", "4i", 0.1463, 0, 0.0664], ["O", "2a", 0, 0, 0], ["O", "4i", 0.1487, 0, 0.512], ["O", "4i", 0.3152, 0, 0.996]], "relaxed_in": "r²SCAN", "starting_structure": "a calculated one from the Materials Project"}, "ground_state": {"method": "r²SCAN", "program": "our DFT code", "energy_above_hull_meV_per_atom": 8, "band_gap_eV": 2.73, "magnetic_order": "none"}, "notes_on_the_results": {"notes": ["No value is given.", "In r²SCAN a phonon branch is imaginary or nearly so between the wave vectors that were calculated.", "Either the crystal is close to a distortion or the interpolation fails, and harmonic averages can't be trusted.", "The run's numbers follow all the same, and may be far off.", "Relaxed again for the vibrations, in the same cell, the atoms move by up to 0.01 Å.", "At a fixed lattice, zero-point motion moves the valence edge (at the zone-boundary point k = (0.5, 0.5, −0.5)) by +287 meV and the conduction edge (at the zone-boundary point k = (1, 0, 0)) by −137, and so the gap by −424.", "At 300 K these are +335, −118 and −453 meV.", "For comparison, the long-range field of polar phonons alone would bind a hole by 317 meV (α = 3.6, with ⟨√m⟩² = 2.9 electron masses), and an electron by 158 meV (α = 1.8, with ⟨√m⟩² = 0.74 electron masses).", "That is Fröhlich's αħω, with ε∞ = 4.7, ε₀ = 21.2 and a mean polar phonon of 89 meV.", "The phonons' mean energy is 47 meV.", "The atoms' root mean square displacements along one axis at 0 and 300 K are, in pm: O 6.0 and 9.7; Nb 3.2 and 6.5.", "The expansion changes the volume by +0.35% at 0 K and +0.28% at 300 K, by which temperature it has changed a by +0.35%, b by +0.39% and c by −0.45%.", "That would move the gap by −39 meV at 0 K and −68 meV at 300 K, with a slope of −0.146 meV/K.", "A second learned potential, PET-MAD, gives its own expansion, likewise of a structure that it relaxed, which moves the gap by −37 meV at 0 K and −55 meV at 300 K, with a slope of −0.098 meV/K.", "In all, the gap lies −464 meV from the static crystal's at 0 K, and −521 meV at 300 K.", "Near 300 K it changes by −0.385 meV/K: −0.239 by vibrations and −0.146 by expansion.", "With the static gap of 2.73 eV in r²SCAN, that leaves 2.21 eV at 300 K.", "None of these shifts is settled.", "Halving that mesh moves the shifts at 0 and 300 K by 15 and 12 meV, and the slope by 0.00 meV/K.", "Some phonons come out imaginary or next to zero from the interpolation, and the imaginary ones are left out.", "In a first supercell, of 112 atoms, a phonon branch came out imaginary or nearly so between the calculated wave vectors, so the run was repeated in one of 168 atoms, whose result this is.", "In the first supercell the gap's shifts at a fixed lattice, at 0 and 300 K, were −428 and −514 meV, with a slope of −0.435 meV/K, and may be far off.", "In VASP's runs for the vibrations, the gap between the wave vectors of the ground state's edges is 2.69 eV before any shift.", "The remaining notes are on the crystal's structure and ground state.", "The crystal lies 8 meV per atom above another structure of this formula, a measured one (COD 1528678) in space group C2/c."]}, "run_times": {"this_property": ["Our DFT code, r²SCAN single point, 8 runs (7 atoms): from 4 s (100 k-points) to 9 s (400 k-points) on 4 vCPUs (AMD EPYC), summing to 57 s.", "Our DFT code, r²SCAN DFPT permittivity and Born charges with their ground state (7 atoms, 100 k-points, 100-point k-mesh for the density and further k-points of its own for the field's response): 14 s on 16 vCPUs (AMD EPYC).", "The learned potential PET-OMAD, relaxation, and quasi-harmonic phonons in supercells (7-atom unit cell): 61 s on 4 vCPUs (AMD EPYC).", "Our DFT code, r²SCAN single point with band energies, 10 runs (7 atoms, 100 k-points): from 5 s to 7 s (both of those: bands at 74 k-points) on 4 vCPUs (AMD EPYC), summing to 57 s.", "The learned potential PET-MAD, relaxation, and quasi-harmonic phonons in supercells (7-atom unit cell): 87 s on 4 vCPUs (AMD EPYC)."]}}